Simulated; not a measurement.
{"formula": "SrHfZr2N4", "space_group": "R3m", "property": "relaxed structure and formation energy", "method": {"name": "r²SCAN", "program": "dft", "known_error": "On compounds other than oxides and halides in our tests, it missed measured formation enthalpies by 0.06 eV per atom and volumes by 1.6% on average. Its competing phases and elements may have used any of our builds. Put on one zero, their energies agreed within 0.13 meV per atom in nine of ten, but about one magnetic run in fifty ended in another state."}, "notes": ["A learned potential took the relaxation's first steps, and DFT finished it. No distortion of lower symmetry was looked for, except any that an order of spins or orbitals brings, so the crystal may be unstable against one.", "The values with spin–orbit coupling rest on a further run, with no atom moved. All the others leave it out.", "The hull is built from a list of measured and predicted phases of these elements, in the same method. Most of those were relaxed by a learned potential and then loosely by DFT, which in a few left the potential's cell as it was.", "In our tests the cohesive energies of 22 transition metals missed by 0.4 eV per atom on average, and a compound carries its elements' errors in proportion.", "The states at the Fermi level are averaged over about 0.1 eV.", "A label such as Zr1 counts that element's sites, in the structure's order.", "The formation energy is relative to fcc Sr (ferromagnetic in r²SCAN, unlike the real metal; the moments lower that metal by about 8 meV per Sr atom), hcp Hf, ω-Zr (lower in r²SCAN than its usual form) and N₂ molecules.", "Our list of phases has no other structure of this formula, so none was compared."], "structure": {"cell": {"a": 3.283, "c": 33.651}, "sites": [["Sr", "3a", 0, 0, 0], ["Hf", "3a", 0, 0, 0.2456], ["Zr", "3a", 0, 0, 0.4997], ["Zr", "3a", 0, 0, 0.7541], ["N", "3a", 0, 0, 0.1274], ["N", "3a", 0, 0, 0.386], ["N", "3a", 0, 0, 0.6122], ["N", "3a", 0, 0, 0.8734]], "relaxed_in": "r²SCAN", "before_relaxation": {"source": "a calculated one, made by putting other elements into a structure from the Materials Project or the Crystallography Open Database and relaxing it with the learned potential PET-OMat", "space_group": "R3m", "cell": {"a": 3.295, "c": 33.668}, "sites": [["Sr", "3a", 0, 0, 0], ["Hf", "3a", 0, 0, 0.2451], ["Zr", "3a", 0, 0, 0.4993], ["Zr", "3a", 0, 0, 0.7543], ["N", "3a", 0, 0, 0.1271], ["N", "3a", 0, 0, 0.3856], ["N", "3a", 0, 0, 0.6118], ["N", "3a", 0, 0, 0.8734]]}}, "values": {"formation_energy_eV_per_atom": -1.766, "energy_above_hull_meV_per_atom": 19, "cohesive_energy_eV_per_atom": 6.6, "band_gap_eV": 0.0, "states_at_fermi_level_per_eV_per_atom": 0.21, "unenhanced_sommerfeld_coefficient_mJ_per_K2_per_mol_of_atoms": 0.49, "density_g_per_cm3": 8.0, "volume_Å3_per_atom": 13.09, "magnetic_order": "none", "formation_energy_with_spin_orbit_eV_per_atom": -1.764, "band_gap_with_spin_orbit_eV": 0.0, "states_at_fermi_level_with_spin_orbit_per_eV_per_atom": 0.21, "dimensions_of_bonding": 3, "is_polar": true, "nearest_neighbours_Å": {"Hf–N": 2.2, "Zr–N": 2.23, "Sr–N": 2.6}, "neighbours": {"Sr": "6 N (3 at 2.60 and 3 at 2.64 Å) [SrN₆ octahedron, angles 77 to 102°]", "Hf": "6 N (3 at 2.20 and 3 at 2.30 Å), 3 Zr at 3.27 Å and 6 Hf at 3.28 Å [HfN₆ octahedron, angles 86 to 96°]", "Zr1": "6 N (3 at 2.30 and 3 at 2.33 Å), 9 Zr (3 at 3.26 and 6 at 3.28 Å) and 3 Hf at 3.27 Å [ZrN₆ octahedron]", "Zr2": "6 N (3 at 2.23 and 3 at 2.32 Å) and 9 Zr (3 at 3.26 and 6 at 3.28 Å) [ZrN₆ octahedron, angles 88 to 95°]", "N1": "6 Zr (3 at 2.30 and 3 at 2.32 Å)", "N2": "3 Zr at 2.23 Å and 3 Sr at 2.60 Å", "N3": "3 Hf at 2.20 Å and 3 Sr at 2.64 Å", "N4": "3 Hf at 2.30 Å and 3 Zr at 2.33 Å"}, "shortest_distances_of_other_pairs_Å": {"Sr–Sr": 3.28, "Sr–Zr": 3.5, "Sr–Hf": 3.51}, "lowest_mixture_of_other_formulas": [{"formula": "ZrN", "space_group": "P6_3/mmc", "share_of_atoms": 0.5, "formation_energy_eV_per_atom": -1.953, "structure_is_from": "our own calculations"}, {"formula": "SrHfN2", "space_group": "P4/nmm", "share_of_atoms": 0.5, "formation_energy_eV_per_atom": -1.616, "structure_is_from": "the Materials Project"}], "energy_above_that_mixture_meV_per_atom": 19}, "notes_on_the_results": {"notes": ["Through its 6 N, Sr shares edges with 6 Sr, 3 Hf and 3 Zr, and corners with 3 Hf and 3 Zr. Through its 6 N, Hf shares edges with 3 Sr, 6 Hf and 3 Zr, and corners with 3 Sr and 3 Zr. Through its 6 N, Zr1 shares edges with 3 Hf and 9 Zr, and corners with 3 Hf and 3 Zr (Zr–N–Zr 179°). Through its 6 N, Zr2 shares edges with 3 Sr and 9 Zr, and corners with 3 Sr and 3 Zr (Zr–N–Zr 179°).", "The ZrN in the mixture lies 16 meV per atom below a measured form, which is in space group Fm-3m (COD 1538058).", "No lower state came from starting with parallel or opposed spins.", "Its electrons could fill whole bands, but these overlap the next by at least 1.51 eV."]}, "run_times": {"relaxation_and_ground_state": ["The learned potential PET-MAD, first guess at the structure, which DFT may not use (8 atoms): 13 s on 4 vCPUs (Intel Xeon).", "r²SCAN single point, 10 runs: from 7 s (8 atoms, 100 k-points, spin-polarised) to 68 s (16 atoms, 196 k-points, spin-polarised, light settings) on 4 vCPUs, summing to 3.8 min.", "r²SCAN relaxation, 2 runs (8 atoms): 21 s (432 k-points, 5 steps) and 30 s (1,024 k-points, 4 steps) on 4 vCPUs.", "r²SCAN single point with band energies (8 atoms, 432 k-points, bands at 208 k-points): 63 s on 4 vCPUs (Intel Xeon Platinum 8259CL).", "r²SCAN single point with density of states (8 atoms, 196 k-points, 1,568-point k-mesh for the density of states): 20 s on 4 vCPUs (Intel Xeon 6975P-C).", "r²SCAN+SOC single point with density of states (8 atoms, 196 k-points, 1,568-point k-mesh for the density of states): 3 s on one H100 GPU.", "Together these used 25 vCPU-minutes and 3 s of an H100."]}}